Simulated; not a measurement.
{"formula": "BiFeO3", "space_group": "Pnma", "property": "infrared spectrum", "method": {"name": "r²SCAN+U (U = 2.5 eV on Fe), from the harmonic vibrations at Γ and the Born charges, with those charges from Berry phases, and with the electronic permittivity in HSE06", "program": "dft", "known_error": "In our tests of r²SCAN on 200 measured infrared and Raman lines of 41 crystals, half of the frequencies were within 1.6% and nine in ten within 7%, soft ones worst, but no intensity was compared with a measurement; none of those tests was on a magnet."}, "notes": ["By symmetry, the optical modes are 7Ag + 5B1g + 7B2g + 5B3g, seen in Raman spectra alone; 9B1u + 7B2u + 9B3u, seen in infrared spectra alone; and 8Au, seen in neither.", "The lines are at their harmonic, transverse frequencies, and a negative one is imaginary. Stability away from Γ wasn't calculated. Intensities are areas, averaged over directions and for a mole of the formula as it's written. A relative one has the largest as 100, and is null where symmetry forbids the line. Brackets give the direction of the field that is absorbed. Only the main shares of the kinetic energy are given. A line with no motion named may still stretch bonds.", "The values leave out spin–orbit coupling.", "The remaining notes are on the crystal's structure and ground state.", "A real form can lie above another if it is made at high pressure or temperature. DFT can also misrank two forms, as r²SCAN puts rutile above anatase, and hcp Co above bcc.", "In our tests on oxides, the gap in r²SCAN with a U missed measured ones by 0.5 eV on average, and was about as often too wide as too narrow.", "With spin–orbit coupling a gap in r²SCAN+U is usually too narrow, so it needn't be nearer the real one than the gap without.", "r²SCAN+U can choose the wrong magnetic order, or give one to a crystal that really has none."], "caution": "Some of these results are doubtful; see the notes after them.", "structure": {"cell": {"a": 5.663, "b": 7.81, "c": 5.437}, "sites": [["Bi", "4c", 0.0484, 0.25, 0.4916], ["Fe", "4a", 0, 0, 0], ["O", "4c", 0.4719, 0.25, 0.5961], ["O", "8d", 0.1989, 0.5462, 0.6946]], "relaxed_in": "r²SCAN+U (U = 2.5 eV on Fe)", "starting_structure": "a calculated one from the Materials Project"}, "values": {"infrared_active_lines": 25, "strongest_line_cm-1": null, "its_intensity_km_per_mol": null, "total_intensity_km_per_mol": 6544, "highest_polar_longitudinal_frequency_cm-1": 595, "lines": [{"frequency_cm-1": -24, "symmetry": "B2u (∥ b)", "relative_intensity": 100, "raman_active": false, "kinetic_energy": "O 64%, Bi 25%"}, {"frequency_cm-1": 53, "symmetry": "B3g", "relative_intensity": null, "raman_active": true, "kinetic_energy": "Bi 91%"}, {"frequency_cm-1": 56, "symmetry": "Au", "relative_intensity": null, "raman_active": false, "kinetic_energy": "Bi 98%"}, {"frequency_cm-1": 63, "symmetry": "B1u (∥ c)", "relative_intensity": 20, "raman_active": false, "kinetic_energy": "Bi 77%"}, {"frequency_cm-1": 71, "symmetry": "B2g", "relative_intensity": null, "raman_active": true, "kinetic_energy": "Bi 99%"}, {"frequency_cm-1": 73, "symmetry": "Ag", "relative_intensity": null, "raman_active": true, "kinetic_energy": "Bi 100%"}, {"frequency_cm-1": 74, "symmetry": "B3u (∥ a)", "relative_intensity": 0, "raman_active": false, "kinetic_energy": "Bi 83%, Fe 15%"}, {"frequency_cm-1": 87, "symmetry": "B1u (∥ c)", "relative_intensity": 83, "raman_active": false, "kinetic_energy": "O 54%, Bi 35%"}, {"frequency_cm-1": 95, "symmetry": "Ag", "relative_intensity": null, "raman_active": true, "kinetic_energy": "Bi 91%"}, {"frequency_cm-1": 105, "symmetry": "B3u (∥ a)", "relative_intensity": 92, "raman_active": false, "kinetic_energy": "O 53%, Bi 29%, Fe 19%"}, {"frequency_cm-1": 107, "symmetry": "B2g", "relative_intensity": null, "raman_active": true, "kinetic_energy": "Bi 98%"}, {"frequency_cm-1": 130, "symmetry": "B1g", "relative_intensity": null, "raman_active": true, "kinetic_energy": "Bi 93%"}, {"frequency_cm-1": 139, "symmetry": "Au", "relative_intensity": null, "raman_active": false, "kinetic_energy": "O 51%, Fe 48%"}, {"frequency_cm-1": 162, "symmetry": "B2u (∥ b)", "relative_intensity": 0, "raman_active": false, "kinetic_energy": "Fe 85%"}, {"frequency_cm-1": 191, "symmetry": "Au", "relative_intensity": null, "raman_active": false, "kinetic_energy": "Fe 94%"}, {"frequency_cm-1": 195, "symmetry": "B1g", "relative_intensity": null, "raman_active": true, "kinetic_energy": "O 98%"}, {"frequency_cm-1": 205, "symmetry": "B1u (∥ c)", "relative_intensity": 6, "raman_active": false, "kinetic_energy": "O 79%, Fe 21%"}, {"frequency_cm-1": 210, "symmetry": "B3u (∥ a)", "relative_intensity": 52, "raman_active": false, "kinetic_energy": "Fe 62%, O 36%"}, {"frequency_cm-1": 222, "symmetry": "Ag", "relative_intensity": null, "raman_active": true, "kinetic_energy": "O 93%"}, {"frequency_cm-1": 224, "symmetry": "Au", "relative_intensity": null, "raman_active": false, "kinetic_energy": "O 57%, Fe 43%"}, {"frequency_cm-1": 225, "symmetry": "B1u (∥ c)", "relative_intensity": 68, "raman_active": false, "kinetic_energy": "Fe 62%, O 33%"}, {"frequency_cm-1": 243, "symmetry": "B2g", "relative_intensity": null, "raman_active": true, "kinetic_energy": "O 99%"}, {"frequency_cm-1": 243, "symmetry": "B2u (∥ b)", "relative_intensity": 68, "raman_active": false, "kinetic_energy": "Fe 71%, O 25%"}, {"frequency_cm-1": 245, "symmetry": "B3u (∥ a)", "relative_intensity": 74, "raman_active": false, "kinetic_energy": "O 50%, Fe 50%"}, {"frequency_cm-1": 268, "symmetry": "B3g", "relative_intensity": null, "raman_active": true, "kinetic_energy": "O 91%"}, {"frequency_cm-1": 279, "symmetry": "B2u (∥ b)", "relative_intensity": 0, "raman_active": false, "kinetic_energy": "Fe 95%"}, {"frequency_cm-1": 281, "symmetry": "B3u (∥ a)", "relative_intensity": 5, "raman_active": false, "kinetic_energy": "Fe 61%, O 30%"}, {"frequency_cm-1": 284, "symmetry": "Au", "relative_intensity": null, "raman_active": false, "kinetic_energy": "O 57%, Fe 43%"}, {"frequency_cm-1": 287, "symmetry": "B1u (∥ c)", "relative_intensity": 2, "raman_active": false, "kinetic_energy": "Fe 73%, O 21%"}, {"frequency_cm-1": 289, "symmetry": "Au", "relative_intensity": null, "raman_active": false, "kinetic_energy": "Fe 63%, O 36%", "motion": "stretches Fe–O"}, {"frequency_cm-1": 289, "symmetry": "Ag", "relative_intensity": null, "raman_active": true, "kinetic_energy": "O 99%"}, {"frequency_cm-1": 304, "symmetry": "B1u (∥ c)", "relative_intensity": 0, "raman_active": false, "kinetic_energy": "Fe 86%"}, {"frequency_cm-1": 309, "symmetry": "B2g", "relative_intensity": null, "raman_active": true, "kinetic_energy": "O 99%"}, {"frequency_cm-1": 311, "symmetry": "B2u (∥ b)", "relative_intensity": 59, "raman_active": false, "kinetic_energy": "O 85%", "motion": "stretches Fe–O"}, {"frequency_cm-1": 315, "symmetry": "B3u (∥ a)", "relative_intensity": 0, "raman_active": false, "kinetic_energy": "O 46%, Fe 46%"}, {"frequency_cm-1": 318, "symmetry": "Ag", "relative_intensity": null, "raman_active": true, "kinetic_energy": "O 99%"}, {"frequency_cm-1": 323, "symmetry": "B1g", "relative_intensity": null, "raman_active": true, "kinetic_energy": "O 97%"}, {"frequency_cm-1": 326, "symmetry": "B1u (∥ c)", "relative_intensity": 79, "raman_active": false, "kinetic_energy": "O 87%"}, {"frequency_cm-1": 358, "symmetry": "B3u (∥ a)", "relative_intensity": 8, "raman_active": false, "kinetic_energy": "O 90%"}, {"frequency_cm-1": 360, "symmetry": "B2g", "relative_intensity": null, "raman_active": true, "kinetic_energy": "O 99%"}, {"frequency_cm-1": 385, "symmetry": "Ag", "relative_intensity": null, "raman_active": true, "kinetic_energy": "O 100%", "motion": "stretches Fe–O"}, {"frequency_cm-1": 389, "symmetry": "B1g", "relative_intensity": null, "raman_active": true, "kinetic_energy": "O 100%", "motion": "stretches Fe–O"}, {"frequency_cm-1": 392, "symmetry": "B3g", "relative_intensity": null, "raman_active": true, "kinetic_energy": "O 100%"}, {"frequency_cm-1": 398, "symmetry": "Ag", "relative_intensity": null, "raman_active": true, "kinetic_energy": "O 100%", "motion": "stretches Fe–O"}, {"frequency_cm-1": 400, "symmetry": "B3g", "relative_intensity": null, "raman_active": true, "kinetic_energy": "O 100%", "motion": "stretches Fe–O"}, {"frequency_cm-1": 438, "symmetry": "B1u (∥ c)", "relative_intensity": 0, "raman_active": false, "kinetic_energy": "O 98%"}, {"frequency_cm-1": 449, "symmetry": "Au", "relative_intensity": null, "raman_active": false, "kinetic_energy": "O 95%", "motion": "stretches Fe–O"}, {"frequency_cm-1": 454, "symmetry": "B2u (∥ b)", "relative_intensity": 5, "raman_active": false, "kinetic_energy": "O 97%", "motion": "stretches Fe–O"}, {"frequency_cm-1": 462, "symmetry": "B3u (∥ a)", "relative_intensity": 30, "raman_active": false, "kinetic_energy": "O 97%", "motion": "stretches Fe–O"}, {"frequency_cm-1": 482, "symmetry": "Au", "relative_intensity": null, "raman_active": false, "kinetic_energy": "O 97%", "motion": "stretches Fe–O"}, {"frequency_cm-1": 482, "symmetry": "B2g", "relative_intensity": null, "raman_active": true, "kinetic_energy": "O 100%"}, {"frequency_cm-1": 487, "symmetry": "B3u (∥ a)", "relative_intensity": 4, "raman_active": false, "kinetic_energy": "O 81%, Fe 19%"}, {"frequency_cm-1": 491, "symmetry": "B2u (∥ b)", "relative_intensity": 21, "raman_active": false, "kinetic_energy": "O 97%", "motion": "stretches Fe–O"}, {"frequency_cm-1": 498, "symmetry": "B1u (∥ c)", "relative_intensity": 11, "raman_active": false, "kinetic_energy": "O 98%", "motion": "stretches Fe–O"}, {"frequency_cm-1": 561, "symmetry": "B1g", "relative_intensity": null, "raman_active": true, "kinetic_energy": "O 98%", "motion": "stretches Fe–O"}, {"frequency_cm-1": 582, "symmetry": "B2g", "relative_intensity": null, "raman_active": true, "kinetic_energy": "O 100%", "motion": "stretches Fe–O"}, {"frequency_cm-1": 616, "symmetry": "B3g", "relative_intensity": null, "raman_active": true, "kinetic_energy": "O 100%", "motion": "stretches Fe–O"}]}, "ground_state": {"method": "r²SCAN+U", "program": "dft", "energy_above_hull_meV_per_atom": 23, "magnetic_order": "antiferromagnetic"}, "notes_on_the_results": {"notes": ["The field's k-mesh was a little too coarse. So HSE06's response is corrected by half of the change that PBEsol+U shows from that mesh to a converged one, since HSE06's electronic permittivity changed by about that share in our tests. Uncorrected, the mean electronic permittivity is 6.86. In our tests HSE06's electronic permittivity was 5% below the measured one in MnO, and 7 to 25% below PBEsol+U's in four oxides.", "The mode at 24i cm⁻¹ would give the strongest line if its frequency were real. The second strongest line, at 105 cm⁻¹, is 92% as strong as the strongest, so a small error could make them change places.", "The Born charges, as means over directions and each element's atoms, are 5.12 for Bi, 4.10 for Fe and −3.08 for O.", "The lowest vibration at Γ, at 24i cm⁻¹, is too near zero to tell whether the crystal would distort.", "The remaining notes are on the crystal's structure and ground state.", "Another structure of this formula, a measured one (COD 2102909) in space group R3c, lies 19 meV per atom below the crystal."]}, "run_times": {"this_property": ["r²SCAN+U finite-difference Γ-point phonons with their ground state (20 atoms, 72 k-points, spin-polarised): 15 min on 16 vCPUs (Intel Xeon).", "r²SCAN+U single point with Berry-phase polarisation, 18 runs (20 atoms, 120 k-points, spin-polarised): 62 s to 2.6 min each on 16 vCPUs, summing to 31 min.", "HSE06 single point (20 atoms, 24 k-points, spin-polarised): 4.4 min on 16 vCPUs (AMD EPYC).", "HSE06 DFPT permittivity and Born charges with their ground state (20 atoms, 24 k-points, spin-polarised): 16 min on 32 vCPUs (AMD EPYC).", "PBEsol+U single point (20 atoms, 36 k-points, spin-polarised): 9 s on 4 vCPUs (AMD EPYC).", "PBEsol+U single point (20 atoms, 180 k-points, spin-polarised): 19 s on 16 vCPUs (AMD EPYC).", "PBEsol+U single point with band energies, 3 runs (20 atoms, 180 k-points, spin-polarised): from 22 s (bands at 17 k-points) to 30 s (bands at 50 k-points) on 16 vCPUs (AMD EPYC), summing to 79 s.", "PBEsol+U DFPT permittivity and Born charges with their ground state, 2 runs (20 atoms, spin-polarised): 96 s (24 k-points) and 6.0 min (72 k-points, 384-point k-mesh for the field's response in a reduced basis) on 16 vCPUs (AMD EPYC).", "Together these used 24 vCPU-hours."]}}